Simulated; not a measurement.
{"formula": "Y2Cu3AuAl4", "space_group": "P-4m2", "property": "relaxed structure and formation energy", "method": {"name": "r²SCAN", "program": "dft", "known_error": "On alloys and other crystals with few anions or none in our tests, it missed measured formation enthalpies by 0.05 eV per atom and volumes by 1.5% on average. Its competing phases and elements may have used any of our builds. Put on one zero, their energies agreed within 0.13 meV per atom in nine of ten, but about one magnetic run in fifty ended in another state."}, "notes": ["A learned potential took the relaxation's first steps, and DFT finished it. No distortion of lower symmetry was looked for, except any that an order of spins or orbitals brings, so the crystal may be unstable against one.", "The values with spin–orbit coupling rest on a further run, with no atom moved. All the others leave it out.", "The hull is built from a list of measured and predicted phases of these elements, in the same method. Most of those were relaxed by a learned potential and then loosely by DFT, which in a few left the potential's cell as it was.", "In our tests the cohesive energies of 22 transition metals missed by 0.4 eV per atom on average, and a compound carries its elements' errors in proportion.", "The states at the Fermi level are averaged over about 0.1 eV.", "A label such as Cu1 counts that element's sites, in the structure's order.", "The formation energy is relative to hcp Y (ferromagnetic in r²SCAN, unlike the real metal; the moments lower that metal by about 40 meV per Y atom), fcc Cu, fcc Au and fcc Al.", "Our list of phases has no other structure of this formula, so none was compared."], "structure": {"cell": {"a": 4.155, "c": 10.21}, "sites": [["Y", "2g", 0, 0.5, 0.2547], ["Cu", "1a", 0, 0, 0], ["Cu", "2g", 0, 0.5, 0.6295], ["Au", "1b", 0.5, 0.5, 0], ["Al", "1c", 0.5, 0.5, 0.5], ["Al", "1d", 0, 0, 0.5], ["Al", "2g", 0, 0.5, 0.8619]], "relaxed_in": "r²SCAN", "before_relaxation": {"source": "a calculated one from the Alexandria database", "space_group": "P-4m2", "cell": {"a": 4.18, "c": 10.294}, "sites": [["Y", "2g", 0, 0.5, 0.2538], ["Cu", "1a", 0, 0, 0], ["Cu", "2g", 0, 0.5, 0.6296], ["Au", "1b", 0.5, 0.5, 0], ["Al", "1c", 0.5, 0.5, 0.5], ["Al", "1d", 0, 0, 0.5], ["Al", "2g", 0, 0.5, 0.8608]]}}, "values": {"formation_energy_eV_per_atom": -0.532, "energy_above_hull_meV_per_atom": 57, "cohesive_energy_eV_per_atom": 4.3, "band_gap_eV": 0.0, "states_at_fermi_level_per_eV_per_atom": 0.43, "unenhanced_sommerfeld_coefficient_mJ_per_K2_per_mol_of_atoms": 1.01, "density_g_per_cm3": 6.34, "volume_Å3_per_atom": 17.63, "magnetic_order": "none", "formation_energy_with_spin_orbit_eV_per_atom": -0.541, "band_gap_with_spin_orbit_eV": 0.0, "states_at_fermi_level_with_spin_orbit_per_eV_per_atom": 0.43, "dimensions_of_bonding": 3, "is_polar": false, "nearest_neighbours_Å": {"Cu–Al": 2.37, "Au–Al": 2.51, "Y–Cu": 3.17}, "neighbours": {"Y": "6 Cu (4 at 3.17 and 2 at 3.33 Å), 8 Al (4 at 3.17 and 4 at 3.25 Å) and 2 Au at 3.33 Å", "Cu1": "4 Al at 2.51 Å, 4 Au at 2.94 Å and 4 Y at 3.33 Å [distorted cuboctahedron]", "Cu2": "5 Al (1 at 2.37 and 4 at 2.46 Å) and 4 Y at 3.17 Å", "Au": "4 Al at 2.51 Å, 4 Cu at 2.94 Å and 4 Y at 3.33 Å [distorted cuboctahedron]", "Al1 and Al2": "4 Cu at 2.46 Å, 4 Al at 2.94 Å and 4 Y at 3.25 Å [distorted cuboctahedron]", "Al3": "3 Cu (1 at 2.37 and 2 at 2.51 Å), 2 Au at 2.51 Å and 4 Y at 3.17 Å"}, "shortest_distances_of_other_pairs_Å": {"Cu–Cu": 3.95}, "lowest_mixture_of_other_formulas": [{"formula": "Y2Cu5Al5", "space_group": "Pmmm", "share_of_atoms": 0.4, "formation_energy_eV_per_atom": -0.481, "structure_is_from": "Alexandria"}, {"formula": "YAuAl", "space_group": "Pnma", "share_of_atoms": 0.3, "formation_energy_eV_per_atom": -0.885, "structure_is_from": "the Materials Project"}, {"formula": "YCu6Al5", "space_group": "Fddd", "share_of_atoms": 0.2, "formation_energy_eV_per_atom": -0.411, "structure_is_by_analogy": true}, {"formula": "YCu2Al3", "space_group": "P6/mmm", "share_of_atoms": 0.1, "formation_energy_eV_per_atom": -0.483, "structure_is_by_analogy": true}], "energy_above_that_mixture_meV_per_atom": 57}, "notes_on_the_results": {"notes": ["No lower state came from starting with parallel or opposed spins."]}, "run_times": {"relaxation_and_ground_state": ["The learned potential PET-MAD, first guess at the structure, which DFT may not use (10 atoms): 12 s on 4 vCPUs (AMD EPYC).", "r²SCAN single point, 10 runs: from 11 s (10 atoms, 216 k-points, light settings) to 43 s (20 atoms, 98 k-points, spin-polarised, light settings) on 4 vCPUs (AMD EPYC), summing to 3.9 min.", "r²SCAN single point, 2 runs (20 atoms, 108 k-points, spin-polarised, light settings): 17 to 20 s each on 16 vCPUs (AMD EPYC).", "r²SCAN relaxation, 2 runs (10 atoms, 4 steps): 10 s (256 k-points) and 13 s (486 k-points) on 16 vCPUs (AMD EPYC).", "r²SCAN single point with band energies (10 atoms, 256 k-points, bands at 126 k-points): 15 s on 16 vCPUs (AMD EPYC).", "r²SCAN single point with density of states (10 atoms, 147 k-points, 1,176-point k-mesh for the density of states): 23 s on 4 vCPUs (AMD EPYC).", "r²SCAN+SOC single point with density of states (10 atoms, 147 k-points, 1,176-point k-mesh for the density of states): 31 s on 16 vCPUs (AMD EPYC).", "Together these used 46 vCPU-minutes."]}}